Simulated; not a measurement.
{"formula": "Nb2PdS5", "space_group": "C2/m", "property": "Seebeck coefficient against doping and temperature", "of": {"carriers": "electrons"}, "method": {"name": "Boltzmann equation at a constant relaxation time, on HSE06's bands with spin–orbit coupling, as our own script fitted them to its levels and r²SCAN's", "program": "The DFT code and BoltzTraP2 26.3.1", "known_error": "In our tests on five undoped semimetals at 300 K, it had the wrong sign in two, and missed the measured coefficients by 8 to 79 μV/K, while it gave another, Fe₂VAl, a false gap of about 1 eV. Our only test on a doped crystal whose bands overlap by over 0.1 eV in r²SCAN was Cu₃SbSe₄, which is really a semiconductor, and there it missed measured coefficients by up to 370 μV/K."}, "notes": ["BoltzTraP2 interpolated the bands from 666 k-points that symmetry leaves distinct, and misses further points near the edges by about 3 meV.", "Each mass is that of one parabolic band with as many electrons and the same conductivity or Seebeck coefficient. Those are of the electrons alone, and count the undoped crystal's own among them.", "The values without an axis are for grains of all orientations side by side. In so low a symmetry the axes are the conductivity's principal ones, which are found anew at each doping and temperature.", "While one sign of carrier conducts, the coefficient depends on how the relaxation time changes with energy, and not on its length. The second set of values has scattering in proportion to the density of states, which in doped crystals missed measurements by more, nearly always falling short, and sometimes had the wrong sign. Among undoped semimetals it had the measured sign in CoSi, NbP, NbAs and TaAs, but on r²SCAN's bands not in Fe₂VAl.", "Doping only moves the Fermi level in the static crystal's bands, which is crude at 10²¹ per cm³. Phonon drag and polarons are left out, and whether the crystal can be so doped or so heated isn't calculated."], "caution": "Some of these results are doubtful; see the notes after them.", "structure": {"cell": {"a": 12.414, "b": 3.305, "c": 15.937, "beta": 109.68}, "sites": [["Pd", "2a", 0, 0, 0], ["Pd", "2c", 0, 0, 0.5], ["Nb", "4i", 0.141, 0, 0.3745], ["Nb", "4i", 0.4345, 0, 0.8185], ["S", "4i", 0.0853, 0, 0.8896], ["S", "4i", 0.1693, 0, 0.1222], ["S", "4i", 0.2582, 0, 0.688], ["S", "4i", 0.3555, 0, 0.4986], ["S", "4i", 0.4873, 0, 0.3045]], "relaxed_in": "r²SCAN", "starting_structure": "a calculated one from the Materials Project"}, "values": {"net_doping_per_cm3": [1e+18, 1e+19, 1e+20, 1e+21], "seebeck_coefficient_microvolt_per_K": {"300 K": [24, 24, 20, -19], "600 K": [10, 10, 5, -35], "900 K": [-3, -3, -8, -42]}, "seebeck_coefficient_with_scattering_by_density_of_states_microvolt_per_K": {"300 K": [-114, -113, -100, 24], "600 K": [-59, -58, -49, 33], "900 K": [-36, -36, -30, 22]}, "seebeck_coefficient_by_axis_microvolt_per_K": {"best conducting": {"300 K": [44, 43, -7, -19], "600 K": [36, 36, -25, -34], "900 K": [25, 24, -39, -44]}, "second": {"300 K": [-5, -6, 38, -21], "600 K": [-23, -23, 30, -38], "900 K": [-37, -37, 18, -44]}, "third": {"300 K": [125, 126, 135, -1], "600 K": [84, 83, 71, -17], "900 K": [59, 59, 50, -3]}}, "conductivity_over_relaxation_time_1e18_per_ohm_m_s": {"300 K": [20, 20, 19, 30], "600 K": [22, 22, 21, 30], "900 K": [24, 24, 24, 30]}, "conductivity_over_relaxation_time_by_axis_1e18_per_ohm_m_s": {"best conducting": {"300 K": [29, 29, 28, 49], "600 K": [31, 31, 31, 48], "900 K": [35, 35, 35, 48]}, "second": {"300 K": [28, 28, 27, 37], "600 K": [31, 31, 30, 37], "900 K": [34, 34, 34, 39]}, "third": {"300 K": [2.7, 2.6, 2.2, 5.3], "600 K": [2.8, 2.8, 2.6, 4.2], "900 K": [3.5, 3.5, 3.4, 3.7]}}, "undoped_seebeck_coefficient_microvolt_per_K": {"300 K": 24, "600 K": 10, "900 K": -3}, "undoped_seebeck_coefficient_with_scattering_by_density_of_states_microvolt_per_K": {"300 K": -114, "600 K": -59, "900 K": -37}, "undoped_seebeck_coefficient_by_axis_microvolt_per_K": {"best conducting": {"300 K": 44, "600 K": 36, "900 K": 25}, "second": {"300 K": -5, "600 K": -23, "900 K": -37}, "third": {"300 K": 125, "600 K": 84, "900 K": 59}}, "undoped_conductivity_over_relaxation_time_1e18_per_ohm_m_s": {"300 K": 20, "600 K": 22, "900 K": 24}, "undoped_conductivity_over_relaxation_time_by_axis_1e18_per_ohm_m_s": {"best conducting": {"300 K": 29, "600 K": 31, "900 K": 35}, "second": {"300 K": 28, "600 K": 31, "900 K": 34}, "third": {"300 K": 2.7, "600 K": 2.8, "900 K": 3.5}}, "undoped_carriers_of_each_sign_per_cm3": {"300 K": 3.6e+20, "600 K": 4.2e+20, "900 K": 5.2e+20}, "fermi_level_above_the_conduction_band_bottom_eV": {"300 K": [0.39, 0.39, 0.4, 0.64], "600 K": [0.42, 0.43, 0.44, 0.63], "900 K": [0.45, 0.45, 0.46, 0.62]}, "conductivity_mass_in_electron_masses": {"300 K": [0.67, 0.67, 0.67, 0.92], "600 K": [0.7, 0.7, 0.71, 0.96], "900 K": [0.77, 0.77, 0.79, 1.0]}, "seebeck_mass_in_electron_masses": {"300 K": [0.36, 0.36, 0.36, 0.63], "600 K": [0.39, 0.4, 0.41, 0.63], "900 K": [0.46, 0.46, 0.47, 0.63]}, "highest_power_factor_over_relaxation_time_1e10_W_per_m_K2_s": {"300 K": 1.1, "600 K": 3.7, "900 K": 5.4}, "doping_at_that_power_factor_per_cm3": {"300 K": 8e+20, "600 K": 1e+21, "900 K": 1e+21}, "seebeck_coefficient_at_that_power_factor_microvolt_per_K": {"300 K": -21, "600 K": -35, "900 K": -42}, "overlap_of_these_bands_eV": 0.41}, "ground_state": {"method": "r²SCAN", "program": "dft", "energy_above_hull_meV_per_atom": 2, "magnetic_order": "none"}, "notes_on_the_results": {"notes": ["The bands are r²SCAN's, corrected by a fit to HSE06's own levels at 48 k-points. Near the edges the fit misses a point that is left out of it by about 14 meV, on average.", "The bands have an overlap of 0.41 eV, against an overlap of 0.32 eV in r²SCAN with spin–orbit coupling. A narrow gap or an overlap can change much with the method, and these results with it. HSE06 was made self-consistent on a thin k-mesh, which can widen a narrow gap by about 0.05 eV.", "Within 0.3 eV of their bottom, the conduction bands have minima at Γ (one valley). Near the valence band's top the fit misses one of HSE06's own levels by 56 meV.", "If the real crystal has a gap, even HSE06 may leave it too narrow or closed, since the structure was relaxed without one, which can move the bonds that set it.", "The undoped crystal's own electrons and holes change the coefficient by 10 μV/K or more up to 10²⁰ per cm³ at 300 K, up to 10²⁰ at 600 K and up to 10²¹ at 900 K, and the second set's often at heavier doping and lower temperature too. Those values, of which some even have their sign reversed, hang on the overlap, and on giving electrons and holes the same relaxation time.", "The undoped values hang on the overlap, and the coefficient above all on the assumption that electrons and holes have the same relaxation time. At 300 and 600 K the two sets disagree even in its sign, so the bands alone don't settle it.", "The highest power factor is sought among the dopings of 10¹⁷ to 10²¹ per cm³ that give the coefficient the carriers' own sign, and leave the Fermi level within 0.5 eV of the overlap. At 600 and 900 K it is still rising at one of those limits. At 300, 600 and 900 K its coefficient is under 100 μV/K in size, so the carriers' own conduction of heat would leave a poor thermoelectric."]}, "run_times": {"this_property": ["r²SCAN+SOC single point with band energies, 12 runs (16 atoms, 216 k-points): from 2.5 min (bands at 55 k-points) to 9.1 min (bands at 86 k-points) on 16 vCPUs, summing to 69 min.", "Gaussian-process model of a hybrid's correction to the bands, 4 runs: 2 to 3 s each on 4 vCPUs (Intel Xeon), summing to 11 s.", "HSE06+SOC single point with band energies, 4 runs (16 atoms, 15 k-points, light settings): from 13 min (bands at 9 k-points) to 23 min (bands at 12 k-points) on 16 vCPUs, summing to 74 min.", "BoltzTraP2, band interpolation and Boltzmann transport (16 atoms, 11 bands, 666 irreducible k-points): 24 s on 4 vCPUs (Intel Xeon).", "BoltzTraP2, band interpolation and search for valleys (16 atoms, 11 bands, 666 irreducible k-points): 20 s on 4 vCPUs (Intel Xeon).", "Together these used 38 vCPU-hours."]}}